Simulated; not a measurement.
{"material": "WIr on InAs(001)", "family": "metallic compounds on III–V and II–VI semiconductors", "design": {"semiconductor": "InAs", "face": "(001)", "contact": "WIr"}, "name": "WIr on InAs(001)", "semiconductor": "InAs", "semiconductor_face": "(001)", "contact": "WIr", "contact_structure": "relaxed from COD 1523681", "contact_space_group": "Pmma", "spin": "none, so any magnetic order is left out", "terminating_element": null, "segregated_element": null, "method": "Periodic cells of alternating semiconductor and contact, each with two interfaces and its own orientation of the contact, which takes the strain. The learned potential PET-MAD chose each cell's endings and arrangement. Our DFT code then relaxed all but the semiconductor's middle in r²SCAN (PAW, 480 eV). A barrier joins r²SCAN's Fermi level to the bulk's HSE06 band edges through the electrostatic potential in that middle, with spin–orbit coupling in the valence edge. It and the interface energy are means of the cell's two interfaces. The interface energy is against the bulk semiconductor and the strained contact, whose strain energy is the learned potential's, at the chemical potentials given, which are in the middle of any range that is left free, and against the pure element for any added atoms. That with no reservoir has each cell at the potentials that favour it least, of those that the two crystals allow. A relaxation has settled once its forces are under 0.12 eV/Å and the next step promises under 0.03 eV, or once they are under 0.35 eV/Å and two steps have gained under 0.03 eV.", "check_against_measurements": {"summary": "This method failed its comparison with measurements on such contacts. Against 47 published barriers of cleanly laid contacts on III–V crystals, nearly all pure metals and two on an antimony-covered face, it was 0.30 eV off (root mean square), and 0.19 eV too low on average. The difference between two contacts on one crystal was 0.22 eV off, which is worse than the 0.17 eV of predicting none, though the difference between two semiconductors under one metal did beat that. These compounds, the ordered alloys and interface energies are unchecked. So these values are this method's, and aren't known to be a real contact's.", "properties": {}}, "notes": ["with one cell, the barrier is that of the arrangement found, and another search could give a different one", "arsenic's chemical potential is against its layers as r²SCAN relaxed them, which lie much further apart than in grey arsenic", "every interface is clean and at 0 K; the search lets the outer 3 to 4 Å of each crystal mix, which for a reactive metal can take up most or all of the contact, as that may be only 11 Å thick", "the search is short and can miss the lowest arrangement, and the barriers have no image lowering or band bending", "the k-mesh is shifted to leave out the zone's centre, so states at a band's very edge aren't sampled; a negative barrier means that the Fermi level lies in the band, and its size is rough", "VASP supplied the band edges' small steps from the k-mesh to the true extrema, and the spin–orbit shift"], "caution": "Some of these results are doubtful; see the notes after them.", "electron_barrier_eV": -0.16, "hole_barrier_eV": 0.41, "hse06_band_gap_eV": 0.25, "interface_energy_J_per_m2": 1.3, "interface_energy_with_no_reservoir_J_per_m2": 1.65, "values_are": "means over the cells", "cells_without_a_result": 0, "barrier_standard_error_eV": 0.14, "barrier_standard_error_is": "from the 0.14 eV by which such a contact's cells usually scatter", "chemical_potentials_against_the_elements_eV": {"In": -0.39, "As": -0.39, "W": -0.3, "Ir": -0.3}, "cells": [{"contact_face": "(001)", "contact_strains_percent": [4.1, -3.0], "area_angstrom2": 74.6, "formula": "As36In33Ir43W36", "electron_barrier_eV": -0.16, "hole_barrier_eV": 0.41, "interface_energy_J_per_m2": 1.3, "k_mesh": [4, 4, 1], "largest_force_eV_per_angstrom": 0.06, "relaxation_settled": true, "thickest_mixed_layer_angstrom": 0.1, "contact_atoms": 79, "contact_atoms_over_3.6_angstrom_from_the_semiconductors": 52, "structure_from_the_learned_potential": {"lattice_angstrom": [[8.638, 0.0, 0.0], [0.0, 8.638, 0.0], [-1.456, 2.171, 41.66]], "species": ["W", "W", "W", "W", "W", "W", "Ir", "Ir", "Ir", "Ir", "Ir", "Ir", "Ir", "Ir", "Ir", "Ir", "Ir", "Ir", "As", "As", "As", "As", "In", "In", "In", "In", "As", "As", "As", "As", "In", "In", "In", "In", "As", "As", "As", "As", "In", "In", "In", "In", "As", "As", "As", "As", "In", "In", "In", "In", "As", "As", "As", "As", "In", "In", "In", "In", "As", "As", "As", "As", "In", "In", "In", "In", "As", "As", "As", "As", "In", "In", "In", "In", "As", "As", "As", "As", "In", "In", "In", "In", "In", "As", "Ir", "As", "As", "As", "Ir", "Ir", "Ir", "Ir", "Ir", "Ir", "W", "W", "W", "W", "W", "W", "W", "W", "W", "W", "W", "W", "Ir", "Ir", "Ir", "Ir", "Ir", "Ir", "Ir", "Ir", "Ir", "Ir", "Ir", "Ir", "W", "W", "W", "W", "W", "W", "W", "W", "W", "W", "W", "W", "Ir", "Ir", "Ir", "Ir", "Ir", "Ir", "Ir", "Ir", "Ir", "Ir", "Ir", "Ir", "W", "W", "W", "W", "W", "W"], "cartesian_positions_angstrom": [[0.631, 6.474, -16.31], [3.708, 2.154, -16.308], [6.438, 6.472, -16.293], [6.536, 2.155, -16.29], [3.488, 6.472, -16.253], [0.849, 2.152, -16.254], [7.906, 4.245, -15.577], [5.076, 8.565, -15.576], [2.169, 4.315, -15.562], [7.906, 0.065, -15.578], [5.073, 4.384, -15.576], [2.172, 8.634, -15.558], [2.532, 2.166, -13.901], [1.799, 6.477, -13.904], [5.411, 2.154, -13.915], [7.557, 6.473, -13.916], [8.413, 2.154, -13.612], [4.557, 6.475, -13.609], [4.005, 0.254, -13.374], [0.316, 4.573, -13.365], [4.02, 4.058, -13.363], [0.31, 8.373, -13.363], [6.633, 2.157, -11.524], [6.328, 6.476, -11.521], [1.66, 2.147, -11.382], [2.674, 6.463, -11.385], [6.481, 4.314, -9.959], [6.479, -0.002, -9.958], [2.159, 8.623, -9.9], [2.16, 4.308, -9.897], [8.609, 8.596, -8.392], [8.61, 4.352, -8.392], [4.348, 4.278, -8.391], [4.344, 0.033, -8.394], [4.319, 6.475, -6.895], [4.325, 2.154, -6.844], [-0.005, 6.474, -6.843], [0.002, 2.155, -6.896], [6.478, 2.16, -5.344], [6.478, 6.478, -5.344], [2.16, 2.16, -5.344], [2.16, 6.478, -5.344], [6.478, 4.319, -3.818], [6.478, 0.0, -3.818], [2.16, 4.319, -3.818], [2.16, 0.0, -3.818], [0.0, 0.0, -2.29], [0.0, 4.319, -2.29], [4.319, 0.0, -2.29], [4.319, 4.319, -2.29], [0.0, 2.16, -0.764], [0.0, 6.478, -0.764], [4.319, 2.16, -0.764], [4.319, 6.478, -0.764], [2.16, 6.478, 0.764], [2.16, 2.16, 0.764], [6.478, 6.478, 0.764], [6.478, 2.16, 0.764], [2.16, 0.0, 2.29], [2.16, 4.319, 2.29], [6.478, 0.0, 2.29], [6.478, 4.319, 2.29], [4.319, 4.319, 3.818], [4.319, 0.0, 3.818], [0.0, 4.319, 3.818], [0.0, 0.0, 3.818], [4.319, 6.478, 5.344], [4.319, 2.16, 5.344], [0.0, 6.478, 5.344], [0.0, 2.16, 5.344], [6.472, 2.168, 6.932], [6.474, 6.484, 6.901], [2.164, 2.168, 6.814], [2.16, 6.475, 6.797], [2.17, 8.633, 8.282], [2.185, 4.327, 8.298], [6.493, 8.625, 8.516], [6.493, 4.344, 8.521], [0.128, 4.697, 9.891], [0.124, 8.286, 9.898], [4.241, 8.548, 9.929], [4.252, 4.446, 9.964], [3.58, 2.162, 11.496], [3.059, 6.494, 11.666], [0.552, 6.49, 11.754], [0.751, 2.166, 11.796], [6.654, 6.488, 11.827], [6.455, 2.166, 11.872], [3.603, 4.4, 13.26], [3.6, 8.575, 13.271], [6.475, 4.331, 13.338], [6.474, 0.003, 13.34], [0.709, 4.26, 13.364], [0.709, 0.075, 13.369], [5.043, 6.484, 14.058], [2.205, 2.167, 14.073], [2.052, 6.483, 14.074], [5.01, 2.168, 14.095], [7.909, 2.167, 14.098], [7.96, 6.485, 14.113], [2.167, 4.321, 15.693], [2.166, 0.01, 15.693], [5.021, 0.004, 15.699], [5.023, 4.329, 15.699], [7.911, 4.323, 15.724], [7.91, 0.008, 15.725], [3.596, 6.486, 16.425], [6.455, 6.486, 16.438], [0.726, 2.168, 16.443], [6.467, 2.168, 16.445], [3.594, 2.168, 16.448], [0.722, 6.486, 16.457], [0.716, 0.007, 18.171], [0.718, 4.326, 18.171], [6.468, 0.006, 18.172], [6.47, 4.327, 18.172], [3.594, 0.005, 18.172], [3.596, 4.328, 18.171], [7.912, 6.484, 18.88], [7.916, 2.166, 18.875], [5.03, 6.484, 18.88], [5.033, 2.165, 18.883], [2.156, 6.484, 18.879], [2.155, 2.165, 18.881], [7.906, 0.008, 20.551], [7.919, 4.325, 20.552], [5.021, 0.006, 20.554], [5.039, 4.326, 20.555], [2.143, 0.007, 20.554], [2.156, 4.326, 20.555], [0.713, 6.487, 21.267], [0.714, 2.168, 21.268], [6.476, 6.487, 21.258], [6.477, 2.167, 21.259], [3.588, 6.486, 21.26], [3.588, 2.169, 21.26], [0.693, 0.008, 23.002], [0.736, 4.326, 23.003], [6.453, 0.007, 22.985], [6.502, 4.326, 22.988], [3.564, 0.008, 22.987], [3.613, 4.326, 22.987], [7.911, 6.478, 23.738], [7.911, 2.172, 23.737], [5.034, 6.484, 23.67], [5.033, 2.165, 23.67], [2.157, 6.491, 23.739], [2.156, 2.159, 23.74]]}, "structure_relaxed_in_r2scan": {"lattice_angstrom": [[8.638, 0.0, 0.0], [0.0, 8.638, 0.0], [-1.459, 2.166, 41.676]], "species": ["W", "W", "W", "W", "W", "W", "Ir", "Ir", "Ir", "Ir", "Ir", "Ir", "Ir", "Ir", "Ir", "Ir", "Ir", "Ir", "As", "As", "As", "As", "In", "In", "In", "In", "As", "As", "As", "As", "In", "In", "In", "In", "As", "As", "As", "As", "In", "In", "In", "In", "As", "As", "As", "As", "In", "In", "In", "In", "As", "As", "As", "As", "In", "In", "In", "In", "As", "As", "As", "As", "In", "In", "In", "In", "As", "As", "As", "As", "In", "In", "In", "In", "As", "As", "As", "As", "In", "In", "In", "In", "In", "As", "Ir", "As", "As", "As", "Ir", "Ir", "Ir", "Ir", "Ir", "Ir", "W", "W", "W", "W", "W", "W", "W", "W", "W", "W", "W", "W", "Ir", "Ir", "Ir", "Ir", "Ir", "Ir", "Ir", "Ir", "Ir", "Ir", "Ir", "Ir", "W", "W", "W", "W", "W", "W", "W", "W", "W", "W", "W", "W", "Ir", "Ir", "Ir", "Ir", "Ir", "Ir", "Ir", "Ir", "Ir", "Ir", "Ir", "Ir", "W", "W", "W", "W", "W", "W"], "cartesian_positions_angstrom": [[0.632, 6.478, -16.332], [3.702, 2.16, -16.329], [6.415, 6.477, -16.316], [6.557, 2.157, -16.313], [3.504, 6.475, -16.266], [0.83, 2.157, -16.266], [7.896, 4.272, -15.608], [5.075, 8.59, -15.605], [2.165, 4.32, -15.602], [7.899, 0.043, -15.606], [5.075, 4.362, -15.606], [2.168, 8.639, -15.602], [2.528, 2.168, -13.942], [1.8, 6.487, -13.942], [5.408, 2.154, -13.927], [7.558, 6.474, -13.928], [8.396, 2.151, -13.638], [4.568, 6.472, -13.635], [4.039, 0.256, -13.366], [0.291, 4.573, -13.371], [4.059, 4.055, -13.356], [0.27, 8.372, -13.35], [6.647, 2.157, -11.545], [6.318, 6.477, -11.545], [1.633, 2.151, -11.428], [2.692, 6.471, -11.426], [6.482, 4.317, -9.959], [6.477, -0.002, -9.958], [2.159, 8.631, -9.924], [2.161, 4.312, -9.925], [8.616, 8.596, -8.403], [8.619, 4.355, -8.403], [4.343, 4.277, -8.404], [4.34, 0.036, -8.402], [4.315, 6.476, -6.898], [4.323, 2.158, -6.847], [-0.003, 6.476, -6.846], [0.004, 2.157, -6.898], [6.478, 2.16, -5.344], [6.478, 6.478, -5.344], [2.16, 2.16, -5.344], [2.16, 6.478, -5.344], [6.478, 4.319, -3.818], [6.478, 0.0, -3.818], [2.16, 4.319, -3.818], [2.16, 0.0, -3.818], [0.0, 0.0, -2.29], [0.0, 4.319, -2.29], [4.319, 0.0, -2.29], [4.319, 4.319, -2.29], [0.0, 2.16, -0.764], [0.0, 6.478, -0.764], [4.319, 2.16, -0.764], [4.319, 6.478, -0.764], [2.16, 6.478, 0.764], [2.16, 2.16, 0.764], [6.478, 6.478, 0.764], [6.478, 2.16, 0.764], [2.16, 0.0, 2.29], [2.16, 4.319, 2.29], [6.478, 0.0, 2.29], [6.478, 4.319, 2.29], [4.319, 4.319, 3.818], [4.319, 0.0, 3.818], [0.0, 4.319, 3.818], [0.0, 0.0, 3.818], [4.319, 6.478, 5.344], [4.319, 2.16, 5.344], [0.0, 6.478, 5.344], [0.0, 2.16, 5.344], [6.466, 2.162, 6.94], [6.477, 6.48, 6.92], [2.17, 2.162, 6.831], [2.154, 6.476, 6.817], [2.188, 8.633, 8.298], [2.198, 4.325, 8.304], [6.507, 8.629, 8.52], [6.509, 4.333, 8.522], [0.152, 4.639, 9.947], [0.147, 8.328, 9.949], [4.259, 8.538, 9.974], [4.267, 4.435, 9.988], [3.574, 2.162, 11.506], [3.062, 6.488, 11.642], [0.562, 6.484, 11.759], [0.71, 2.163, 11.816], [6.704, 6.483, 11.785], [6.435, 2.163, 11.862], [3.582, 4.399, 13.297], [3.582, 8.568, 13.303], [6.466, 4.345, 13.359], [6.465, -0.016, 13.36], [0.706, 4.295, 13.393], [0.708, 0.033, 13.395], [5.045, 6.483, 14.074], [2.201, 2.166, 14.074], [2.059, 6.481, 14.085], [5.014, 2.165, 14.088], [7.886, 2.163, 14.11], [7.942, 6.484, 14.139], [2.146, 4.322, 15.711], [2.144, 0.008, 15.711], [5.026, 0.014, 15.71], [5.027, 4.316, 15.709], [7.908, 4.326, 15.731], [7.906, 0.003, 15.732], [3.589, 6.483, 16.408], [6.454, 6.484, 16.435], [0.72, 2.165, 16.429], [6.455, 2.164, 16.434], [3.584, 2.166, 16.443], [0.715, 6.483, 16.462], [0.711, 0.008, 18.18], [0.71, 4.322, 18.18], [6.46, 0.007, 18.18], [6.464, 4.324, 18.176], [3.588, 0.002, 18.173], [3.592, 4.328, 18.177], [7.902, 6.482, 18.885], [7.909, 2.166, 18.881], [5.023, 6.483, 18.888], [5.025, 2.165, 18.889], [2.154, 6.486, 18.885], [2.151, 2.163, 18.883], [7.902, 0.007, 20.556], [7.914, 4.324, 20.556], [5.011, 0.005, 20.551], [5.037, 4.325, 20.551], [2.14, 0.006, 20.554], [2.152, 4.324, 20.554], [0.709, 6.484, 21.266], [0.707, 2.165, 21.27], [6.469, 6.486, 21.263], [6.471, 2.163, 21.262], [3.585, 6.482, 21.265], [3.583, 2.167, 21.258], [0.692, 0.005, 23.017], [0.725, 4.325, 23.018], [6.453, 0.005, 22.994], [6.499, 4.325, 22.999], [3.554, 0.006, 23.0], [3.6, 4.323, 22.995], [7.909, 6.476, 23.737], [7.91, 2.173, 23.735], [5.026, 6.483, 23.669], [5.028, 2.165, 23.67], [2.144, 6.492, 23.736], [2.144, 2.157, 23.739]]}}], "notes_on_the_results": {"notes": ["in cell 1 the two interfaces together are rich in the semiconductor's anions, as the search could choose among a face's endings and add atoms; a real contact with fewer to draw on could have another barrier", "at electron barriers under 0.11 eV the Fermi level is inside r²SCAN's own conduction band, whose electrons may hold the barrier up", "the search could add or remove atoms at the chemical potentials given, as if from a reservoir, and the interface energy includes what that gained; had the two crystals been their only source, with pure elements left over, the same cells would give 1.65 J/m², or less if those elements reacted in turn"]}, "run_times": ["structure search with the learned potential PET-MAD (148 atoms): 926 s on 16 vCPUs (AMD EPYC).", "r²SCAN relaxation in our DFT code (148 atoms): 341 s on 16 vCPUs (AMD EPYC).", "r²SCAN single point in our DFT code (148 atoms): 304 s on 60 vCPUs (AMD EPYC)."]}